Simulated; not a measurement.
{"series": "dissociative adsorption, as the cover of the other sites changes (reaction: Ge₂H₆(g) → Ge₂H₅* + H*; crystal: Si; face: (001)-2×1; at neighbouring atoms of two dimers in one row (bare Si and bare Si))", "what_changes": "the cover of the other sites", "about": "These values are gathered from the members' own records, and the series may have further members that aren't given here. A pair of members is compared in the methods that have both. The methods disagree on it if two put it in opposite orders, each by more than any stated margin, and it's otherwise too close to tell if one is within that margin. Signs are counted likewise. A percentage is null where the mean size is within the margin. Agreement between methods doesn't show that they're right.", "quantities": [{"quantity": "the barrier from the lowest earlier minimum on the surface to the saddle, in eV", "methods_and_checks": ["Plane-wave PAW DFT on slabs in the DFT code, with no zero-point terms. A learned potential proposed the structures, r²SCAN+rVV10 converged them, and any other method is a single point on those. This sort of step missed our check against measurements. Against 3 measured activation energies of hydrides' and HCl's sticking on Si(001) and Ge(001), with zero-point terms added and the lowest of our mechanisms for each, r²SCAN+rVV10 was off by 0.33 eV on average (98% of their mean size), and too low in each. On the same structures the error was 0.26 eV (77%) in HSE06-D3(BJ), 0.21 eV (62%) in rev-vdW-DF2, 0.19 eV (57%) in RPBE. An apparent activation energy of sticking is only a rough measure of the saddle's energy from the gas. RPBE has no dispersion term, so can put a state that dispersion binds, as it does a large adsorbed molecule, far too high. The methods' agreement is therefore also counted without it."], "members": [{"member": "H", "note": "Its own record lists a doubt. Its saddle is very loose, or another motion's.", "r²SCAN+rVV10": 0.07, "HSE06-D3(BJ)": 0.15, "rev-vdW-DF2": 0.02, "RPBE": 0.0}, {"member": "none", "note": "Its own record lists a doubt.", "r²SCAN+rVV10": 0.19, "HSE06-D3(BJ)": 0.29, "rev-vdW-DF2": 0.2, "RPBE": 0.14}], "agreement": {"margin": 0.03, "all methods but RPBE": {"on_each_member's_sign": {"agree": 1, "disagree": 0, "too_close_to_tell": 1}, "on_each_pair's_order": {"agree": 1, "disagree": 0}}, "all methods": {"on_each_member's_sign": {"agree": 1, "disagree": 0, "too_close_to_tell": 1}, "on_each_pair's_order": {"agree": 1, "disagree": 0}}, "HSE06-D3(BJ) against r²SCAN+rVV10": {"on_each_member's_sign": {"agree": 2, "disagree": 0}, "on_each_pair's_order": {"agree": 1, "disagree": 0}, "mean_difference": 0.09, "mean_absolute_difference_as_percent_of_the_mean_size": 69.2, "mean_absolute_difference_in_changes_between_members_as_percent_of_their_mean_size": 16.7}, "rev-vdW-DF2 against r²SCAN+rVV10": {"on_each_member's_sign": {"agree": 1, "disagree": 0, "too_close_to_tell": 1}, "on_each_pair's_order": {"agree": 1, "disagree": 0}, "mean_difference": -0.02, "mean_absolute_difference_as_percent_of_the_mean_size": 23.1, "mean_absolute_difference_in_changes_between_members_as_percent_of_their_mean_size": 50.0}, "RPBE against r²SCAN+rVV10": {"on_each_member's_sign": {"agree": 1, "disagree": 0, "too_close_to_tell": 1}, "on_each_pair's_order": {"agree": 1, "disagree": 0}, "mean_difference": -0.06, "mean_absolute_difference_as_percent_of_the_mean_size": 46.2, "mean_absolute_difference_in_changes_between_members_as_percent_of_their_mean_size": 16.7}}}, {"quantity": "the largest rise on the whole way from the reactants to the products, any desorption included, in eV", "methods_and_checks": ["Plane-wave PAW DFT on slabs in the DFT code, with no zero-point terms. A learned potential proposed the structures, r²SCAN+rVV10 converged them, and any other method is a single point on those. This sort of step missed our check against measurements. Against 3 measured activation energies of hydrides' and HCl's sticking on Si(001) and Ge(001), with zero-point terms added and the lowest of our mechanisms for each, r²SCAN+rVV10 was off by 0.33 eV on average (98% of their mean size), and too low in each. On the same structures the error was 0.26 eV (77%) in HSE06-D3(BJ), 0.21 eV (62%) in rev-vdW-DF2, 0.19 eV (57%) in RPBE. An apparent activation energy of sticking is only a rough measure of the saddle's energy from the gas. RPBE has no dispersion term, so can put a state that dispersion binds, as it does a large adsorbed molecule, far too high. The methods' agreement is therefore also counted without it."], "members": [{"member": "H", "note": "Its own record lists a doubt. Its saddle is very loose, or another motion's.", "r²SCAN+rVV10": 0.07, "HSE06-D3(BJ)": 0.15, "rev-vdW-DF2": 0.02, "RPBE": 0.33}, {"member": "none", "note": "Its own record lists a doubt.", "r²SCAN+rVV10": 0.19, "HSE06-D3(BJ)": 0.29, "rev-vdW-DF2": 0.2, "RPBE": 0.2}], "agreement": {"margin": 0.03, "all methods but RPBE": {"on_each_member's_sign": {"agree": 1, "disagree": 0, "too_close_to_tell": 1}, "on_each_pair's_order": {"agree": 1, "disagree": 0}}, "all methods": {"on_each_member's_sign": {"agree": 1, "disagree": 0, "too_close_to_tell": 1}, "on_each_pair's_order": {"agree": 0, "disagree": 1}}, "HSE06-D3(BJ) against r²SCAN+rVV10": {"on_each_member's_sign": {"agree": 2, "disagree": 0}, "on_each_pair's_order": {"agree": 1, "disagree": 0}, "mean_difference": 0.09, "mean_absolute_difference_as_percent_of_the_mean_size": 69.2, "mean_absolute_difference_in_changes_between_members_as_percent_of_their_mean_size": 16.7}, "rev-vdW-DF2 against r²SCAN+rVV10": {"on_each_member's_sign": {"agree": 1, "disagree": 0, "too_close_to_tell": 1}, "on_each_pair's_order": {"agree": 1, "disagree": 0}, "mean_difference": -0.02, "mean_absolute_difference_as_percent_of_the_mean_size": 23.1, "mean_absolute_difference_in_changes_between_members_as_percent_of_their_mean_size": 50.0}, "RPBE against r²SCAN+rVV10": {"on_each_member's_sign": {"agree": 2, "disagree": 0}, "on_each_pair's_order": {"agree": 0, "disagree": 1}, "mean_difference": 0.135, "mean_absolute_difference_as_percent_of_the_mean_size": 103.8, "mean_absolute_difference_in_changes_between_members_as_percent_of_their_mean_size": 208.3}}}, {"quantity": "the saddle's energy from the gas, in eV", "methods_and_checks": ["Plane-wave PAW DFT on slabs in the DFT code, with no zero-point terms. A learned potential proposed the structures, r²SCAN+rVV10 converged them, and any other method is a single point on those. This sort of step missed our check against measurements. Against 3 measured activation energies of hydrides' and HCl's sticking on Si(001) and Ge(001), with zero-point terms added and the lowest of our mechanisms for each, r²SCAN+rVV10 was off by 0.33 eV on average (98% of their mean size), and too low in each. On the same structures the error was 0.26 eV (77%) in HSE06-D3(BJ), 0.21 eV (62%) in rev-vdW-DF2, 0.19 eV (57%) in RPBE. An apparent activation energy of sticking is only a rough measure of the saddle's energy from the gas. RPBE has no dispersion term, so can put a state that dispersion binds, as it does a large adsorbed molecule, far too high. The methods' agreement is therefore also counted without it."], "members": [{"member": "H", "note": "Its own record lists a doubt. Its saddle is very loose, or another motion's.", "r²SCAN+rVV10": -0.35, "HSE06-D3(BJ)": -0.51, "rev-vdW-DF2": -0.57, "RPBE": 0.02}, {"member": "none", "note": "Its own record lists a doubt.", "r²SCAN+rVV10": -0.53, "HSE06-D3(BJ)": -0.63, "rev-vdW-DF2": -0.47, "RPBE": 0.2}], "agreement": {"margin": 0.03, "all methods but RPBE": {"on_each_member's_sign": {"agree": 2, "disagree": 0}, "on_each_pair's_order": {"agree": 0, "disagree": 1}}, "all methods": {"on_each_member's_sign": {"agree": 0, "disagree": 1, "too_close_to_tell": 1}, "on_each_pair's_order": {"agree": 0, "disagree": 1}}, "HSE06-D3(BJ) against r²SCAN+rVV10": {"on_each_member's_sign": {"agree": 2, "disagree": 0}, "on_each_pair's_order": {"agree": 1, "disagree": 0}, "mean_difference": -0.13, "mean_absolute_difference_as_percent_of_the_mean_size": 29.5, "mean_absolute_difference_in_changes_between_members_as_percent_of_their_mean_size": 33.3}, "rev-vdW-DF2 against r²SCAN+rVV10": {"on_each_member's_sign": {"agree": 2, "disagree": 0}, "on_each_pair's_order": {"agree": 0, "disagree": 1}, "mean_difference": -0.08, "mean_absolute_difference_as_percent_of_the_mean_size": 31.8, "mean_absolute_difference_in_changes_between_members_as_percent_of_their_mean_size": 155.6}, "RPBE against r²SCAN+rVV10": {"on_each_member's_sign": {"agree": 0, "disagree": 1, "too_close_to_tell": 1}, "on_each_pair's_order": {"agree": 0, "disagree": 1}, "mean_difference": 0.55, "mean_absolute_difference_as_percent_of_the_mean_size": 125.0, "mean_absolute_difference_in_changes_between_members_as_percent_of_their_mean_size": 200.0}}}, {"quantity": "the adsorption energy, in eV", "methods_and_checks": ["Plane-wave PAW DFT on slabs in the DFT code, with no zero-point terms. A learned potential proposed the structures, r²SCAN+rVV10 converged them, and any other method is a single point on those. This sort of step missed our check against measurements. Against 3 measured activation energies of hydrides' and HCl's sticking on Si(001) and Ge(001), with zero-point terms added and the lowest of our mechanisms for each, r²SCAN+rVV10 was off by 0.33 eV on average (98% of their mean size), and too low in each. On the same structures the error was 0.26 eV (77%) in HSE06-D3(BJ), 0.21 eV (62%) in rev-vdW-DF2, 0.19 eV (57%) in RPBE. An apparent activation energy of sticking is only a rough measure of the saddle's energy from the gas. RPBE has no dispersion term, so can put a state that dispersion binds, as it does a large adsorbed molecule, far too high. The methods' agreement is therefore also counted without it."], "members": [{"member": "H", "note": "Its own record lists a doubt.", "r²SCAN+rVV10": -0.43, "HSE06-D3(BJ)": -0.65, "rev-vdW-DF2": -0.45, "RPBE": 0.33}, {"member": "none", "note": "Its own record lists a doubt.", "r²SCAN+rVV10": -0.71, "HSE06-D3(BJ)": -0.92, "rev-vdW-DF2": -0.67, "RPBE": 0.07}], "agreement": {"margin": 0.03, "all methods but RPBE": {"on_each_member's_sign": {"agree": 2, "disagree": 0}, "on_each_pair's_order": {"agree": 1, "disagree": 0}}, "all methods": {"on_each_member's_sign": {"agree": 0, "disagree": 2}, "on_each_pair's_order": {"agree": 1, "disagree": 0}}, "HSE06-D3(BJ) against r²SCAN+rVV10": {"on_each_member's_sign": {"agree": 2, "disagree": 0}, "on_each_pair's_order": {"agree": 1, "disagree": 0}, "mean_difference": -0.215, "mean_absolute_difference_as_percent_of_the_mean_size": 37.7, "mean_absolute_difference_in_changes_between_members_as_percent_of_their_mean_size": 3.6}, "rev-vdW-DF2 against r²SCAN+rVV10": {"on_each_member's_sign": {"agree": 2, "disagree": 0}, "on_each_pair's_order": {"agree": 1, "disagree": 0}, "mean_difference": 0.01, "mean_absolute_difference_as_percent_of_the_mean_size": 5.3, "mean_absolute_difference_in_changes_between_members_as_percent_of_their_mean_size": 21.4}, "RPBE against r²SCAN+rVV10": {"on_each_member's_sign": {"agree": 0, "disagree": 2}, "on_each_pair's_order": {"agree": 1, "disagree": 0}, "mean_difference": 0.77, "mean_absolute_difference_as_percent_of_the_mean_size": 135.1, "mean_absolute_difference_in_changes_between_members_as_percent_of_their_mean_size": 7.1}}}, {"quantity": "the reaction energy, in eV", "methods_and_checks": ["Plane-wave PAW DFT on slabs in the DFT code, with no zero-point terms. A learned potential proposed the structures, r²SCAN+rVV10 converged them, and any other method is a single point on those. This sort of step missed our check against measurements. Against 3 measured activation energies of hydrides' and HCl's sticking on Si(001) and Ge(001), with zero-point terms added and the lowest of our mechanisms for each, r²SCAN+rVV10 was off by 0.33 eV on average (98% of their mean size), and too low in each. On the same structures the error was 0.26 eV (77%) in HSE06-D3(BJ), 0.21 eV (62%) in rev-vdW-DF2, 0.19 eV (57%) in RPBE. An apparent activation energy of sticking is only a rough measure of the saddle's energy from the gas. RPBE has no dispersion term, so can put a state that dispersion binds, as it does a large adsorbed molecule, far too high. The methods' agreement is therefore also counted without it."], "members": [{"member": "H", "note": "Its own record lists a doubt.", "r²SCAN+rVV10": -2.73, "HSE06-D3(BJ)": -2.92, "rev-vdW-DF2": -2.72, "RPBE": -2.16}, {"member": "none", "note": "Its own record lists a doubt. In RPBE another of its products lies lower.", "r²SCAN+rVV10": -2.67, "HSE06-D3(BJ)": -2.74, "rev-vdW-DF2": -2.25, "RPBE": -1.54}], "agreement": {"margin": 0.03, "all methods but RPBE": {"on_each_member's_sign": {"agree": 2, "disagree": 0}, "on_each_pair's_order": {"agree": 1, "disagree": 0}}, "all methods": {"on_each_member's_sign": {"agree": 2, "disagree": 0}, "on_each_pair's_order": {"agree": 1, "disagree": 0}}, "HSE06-D3(BJ) against r²SCAN+rVV10": {"on_each_member's_sign": {"agree": 2, "disagree": 0}, "on_each_pair's_order": {"agree": 1, "disagree": 0}, "mean_difference": -0.13, "mean_absolute_difference_as_percent_of_the_mean_size": 4.8, "mean_absolute_difference_in_changes_between_members_as_percent_of_their_mean_size": 200.0}, "rev-vdW-DF2 against r²SCAN+rVV10": {"on_each_member's_sign": {"agree": 2, "disagree": 0}, "on_each_pair's_order": {"agree": 1, "disagree": 0}, "mean_difference": 0.215, "mean_absolute_difference_as_percent_of_the_mean_size": 8.0, "mean_absolute_difference_in_changes_between_members_as_percent_of_their_mean_size": 683.3}, "RPBE against r²SCAN+rVV10": {"on_each_member's_sign": {"agree": 2, "disagree": 0}, "on_each_pair's_order": {"agree": 1, "disagree": 0}, "mean_difference": 0.85, "mean_absolute_difference_as_percent_of_the_mean_size": 31.5, "mean_absolute_difference_in_changes_between_members_as_percent_of_their_mean_size": 933.3}}}]}